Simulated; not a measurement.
{"series": "Ni in place of Al at the asymmetric 35.4° boundary (1 -4 1)/(-11 -4 5) (Σ27) of NiAl (CsCl type)", "what_changes": "the coverage", "about": "These values are gathered from the members' own records, and the series may have further members that aren't given here. A pair of members is compared in the methods that have both. The methods disagree on it if two put it in opposite orders, each by more than any stated margin, and it's otherwise too close to tell if one is within that margin. Signs are counted likewise. A percentage is null where the mean size is within the margin. Agreement between methods doesn't show that they're right.", "quantities": [{"quantity": "the added specific resistance at 300 K, in fΩ m²", "methods_and_checks": ["Plane-wave DFT, of one flat boundary in a small repeat, which r²SCAN relaxed from learned potentials' proposals. Clean, it has about 0.7 fΩ m² in r²SCAN. A resistance is from the Landauer transmission, and leaves out the perfect crystals' ballistic one. We found no usable measurement of what a known amount of an impurity adds to a boundary's resistance. On elemental metals' clean boundaries this method missed its lab check, as in earlier studies, since real polycrystals resisted up to several times as much. These energies haven't been compared with measurements."], "members": [{"member": "1.92 per nm²", "note": "The added resistance includes any change of the host's own form, which wasn't told apart from the guests' effect.", "r²SCAN": 0.096, "PBEsol": 0.092, "LAK": 0.107}, {"member": "3.83 per nm²", "note": "The added resistance includes any change of the host's own form, which wasn't told apart from the guests' effect.", "r²SCAN": 0.143, "PBEsol": 0.137, "LAK": 0.158}, {"member": "7.66 per nm²", "note": "The added resistance includes any change of the host's own form, which wasn't told apart from the guests' effect. The disturbed atoms spread over 13 Å, which leaves on average only 3 Å of undisturbed crystal between one boundary and the next, so thicker grains may give other values.", "r²SCAN": 0.245, "PBEsol": 0.239, "LAK": 0.26}], "agreement": {"margin": 0.01, "all methods": {"on_each_member's_sign": {"agree": 3, "disagree": 0}, "on_each_pair's_order": {"agree": 3, "disagree": 0}}, "PBEsol against r²SCAN": {"on_each_member's_sign": {"agree": 3, "disagree": 0}, "on_each_pair's_order": {"agree": 3, "disagree": 0}, "mean_difference": -0.00533, "mean_absolute_difference_as_percent_of_the_mean_size": 3.3, "mean_absolute_difference_in_changes_between_members_as_percent_of_their_mean_size": 1.3}, "LAK against r²SCAN": {"on_each_member's_sign": {"agree": 3, "disagree": 0}, "on_each_pair's_order": {"agree": 3, "disagree": 0}, "mean_difference": 0.0137, "mean_absolute_difference_as_percent_of_the_mean_size": 8.5, "mean_absolute_difference_in_changes_between_members_as_percent_of_their_mean_size": 2.7}}}, {"quantity": "the segregation energy from the bulk, in eV for each guest, which favours the boundary if negative", "methods_and_checks": ["Plane-wave DFT, of one flat boundary in a small repeat, which r²SCAN relaxed from learned potentials' proposals. Clean, it has about 0.7 fΩ m² in r²SCAN. A resistance is from the Landauer transmission, and leaves out the perfect crystals' ballistic one. We found no usable measurement of what a known amount of an impurity adds to a boundary's resistance. On elemental metals' clean boundaries this method missed its lab check, as in earlier studies, since real polycrystals resisted up to several times as much. These energies haven't been compared with measurements."], "members": [{"member": "1.92 per nm²", "note": "The added resistance includes any change of the host's own form, which wasn't told apart from the guests' effect.", "r²SCAN": -0.73, "PBEsol": -0.71, "RPBE": -0.65}, {"member": "3.83 per nm²", "note": "The added resistance includes any change of the host's own form, which wasn't told apart from the guests' effect.", "r²SCAN": -0.61, "PBEsol": -0.6, "RPBE": -0.55}, {"member": "7.66 per nm²", "note": "The added resistance includes any change of the host's own form, which wasn't told apart from the guests' effect. The disturbed atoms spread over 13 Å, which leaves on average only 3 Å of undisturbed crystal between one boundary and the next, so thicker grains may give other values.", "r²SCAN": -0.39, "PBEsol": -0.37, "RPBE": -0.34}], "agreement": {"margin": 0.1, "all methods": {"on_each_member's_sign": {"agree": 3, "disagree": 0}, "on_each_pair's_order": {"agree": 2, "disagree": 0, "too_close_to_tell": 1}}, "PBEsol against r²SCAN": {"on_each_member's_sign": {"agree": 3, "disagree": 0}, "on_each_pair's_order": {"agree": 3, "disagree": 0}, "mean_difference": 0.0167, "mean_absolute_difference_as_percent_of_the_mean_size": 2.9, "mean_absolute_difference_in_changes_between_members_as_percent_of_their_mean_size": 2.9}, "RPBE against r²SCAN": {"on_each_member's_sign": {"agree": 3, "disagree": 0}, "on_each_pair's_order": {"agree": 2, "disagree": 0, "too_close_to_tell": 1}, "mean_difference": 0.0633, "mean_absolute_difference_as_percent_of_the_mean_size": 11.0, "mean_absolute_difference_in_changes_between_members_as_percent_of_their_mean_size": 8.8}}}]}